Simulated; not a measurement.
{"property": "adsorption energy beyond DFT", "adsorbate": "RuO4", "adsorbate_name": "ruthenium tetroxide", "adsorbate_formula": "O4Ru", "surface": "TiN(111), with a full layer of O in the places of the next N, and H on one O in three", "series": ["Adsorption of compounds of Ru on TiN(111), with a full layer of O in the places of the next N, and H on one O in three, changing the ligands", "Adsorption of RuO4 on the metals, nitrides and oxides that meet in selective deposition, changing the surface", "Adsorption of RuO4 on TiN(111), changing how the surface is ended"], "definition": "The energy of the slab with one adsorbate, less those of the relaxed clean slab and the free adsorbate, so that a negative one means binding. It has no zero-point, thermal or spin–orbit term.", "slab": "The slab was cut from the bulk crystal, with 7 atomic layers, of which 4 are Ti. The lowest 3 are held at the bulk's places. A held layer of O covers its back. Its cell has 48 Ti, 36 N, 24 O and 4 H, and one adsorbate on one side, which is 1.08 per nm².", "structures": "A value beyond DFT is from single points on r²SCAN+rVV10's lattice and structures, and not at its own minimum. The structure with the adsorbate is the lowest found in which it stays whole, from poses that learned potentials proposed. 2 of its O are each bonded to 1 Ti of the surface; 1 of its O is bonded to 2 Ti of the surface. Within the slab 6 Ti–N bonds opened.", "methods": {"RPA": "Exact exchange and the RPA's correlation on PBEsol's orbitals, with PAW, cutoffs of 570 eV for the orbitals and 200 eV for the response, and the DFT code's own corrections for that cutoff and for the mesh. It takes the whole slab, without spin, in a cell 28 Å high, with a shifted 2×2 mesh, and the free adsorbate in a box. The slab has Fermi–Dirac smearing of 0.1 eV.", "the functionals": "Plane-wave PAW DFT, with a dipole correction and Gaussian smearing of 0.2 eV, extrapolated to none. r²SCAN+rVV10 relaxed the slabs at a cutoff of 570 eV with a shifted 2×2 mesh, and their energies are single points with a shifted 3×3 mesh. rev-vdW-DF2 and vdW-DF2 each relaxed the lowest structure and its references again, with no search of its own (so a looser form may be lower in it) and with the slab scaled to its own lattice, at 510 eV (570 for vdW-DF2). The free adsorbate is in a box, at Γ with 0.01 eV of smearing. The DFT code's cutoffs are the middle of a smooth edge, and its single points have its search for lower electronic states. The slab's runs have no spin, and that with the adsorbate was tested for a magnetic state."}, "known_errors": {"beyond DFT": "This sort of face and adsorbate is unchecked against measurements. In tests of convergence alone, a finer mesh or a higher response cutoff moved the RPA by 0.01 eV (1%) on average.", "the functionals": "This sort of face wasn't checked against measurements. On others r²SCAN+rVV10 mostly bound small adsorbates too strongly, with mean errors of 23% for atoms, radicals and CO on bare metals, 31% for other molecules there and 41% on bare conducting compounds. Against the RPA on its own structures, on Cu, Ru, Mo and TiN, r²SCAN+rVV10 bound molecules more strongly by 0.42 eV on average (44%, in 38 cases), and atoms and radicals by 0.45 eV (12%, in 17). rev-vdW-DF2 did so by 21% and 13%. In 70 random cases, two searches that were at least as thorough as this one differed by over 0.05 eV in five (by up to 1.2 eV, or about 50%), and in a sixth only one of them found a minimum with the molecule whole. So a lower structure is missed in a few per cent or more. In 25 cases, 1.3 to 2 times the area moved the energy by 0.02 eV on average (1%), and 0.19 at most. On ten metallic faces two more held layers moved CO's and O's energies by 0.06 eV on average (2%), and by 0.13 at most."}, "notes": ["The full, ordered layer is an idealised ending."], "doubts": ["Some of these results are doubtful; see the notes after them."], "adsorption_energy_eV": {"RPA": -3.59, "r²SCAN+rVV10": -4.02, "rev-vdW-DF2": -3.03, "vdW-DF2": -4.83}, "agreement": "All the methods agree on the sign.", "structure": {"about": "In Å, from the slab's nearest atom, with z along the outward normal.", "cell_ang": [[10.347, 0.0, 0.0], [-5.174, 8.961, 0.0], [0.0, 0.0, 27.0]], "adsorbate": ["Ru 1.48 0.53 2.49", "O 0.63 1.57 1.00", "O 0.46 -0.83 1.49", "O 2.95 1.44 1.59", "O 1.51 0.43 4.13"], "nearest_atoms_of_the_slab": ["Ti 0.00 0.00 0.00", "Ti 2.29 1.76 -0.04", "H -1.22 2.27 -0.04", "H 4.81 1.70 0.01", "O -1.08 1.71 -0.83", "O 1.67 0.16 -0.84", "H 1.59 -2.71 0.04", "O 4.26 1.75 -0.79", "O 1.62 3.29 -0.92", "O -1.06 -1.26 -0.92", "O 1.59 -2.74 -0.92", "Ti -0.02 3.17 -2.13", "N 0.76 -1.29 -3.26", "N 0.68 1.80 -3.34"]}, "notes_on_the_results": {"doubts": ["It counts as whole, but has 1 Ru–O bond stretched by over 18%, and so has gone part of the way to a reaction."]}, "run_times": ["the RPA on PBEsol's orbitals, in the DFT code, 2 runs (112 to 117 atoms): 222 to 230 s each on one H200.", "the RPA on PBEsol's orbitals, for the free adsorbate, in the DFT code (5 atoms): 15 s on one H200."]}